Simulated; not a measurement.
{"formula": "Sr2Pd2Si", "space_group": "C2/c", "property": "relaxed structure and formation energy", "method": {"name": "r²SCAN", "program": "dft", "known_error": "On alloys and other crystals with few anions or none in our tests, it missed measured formation enthalpies by 0.05 eV per atom and volumes by 1.5% on average. Its competing phases and elements may have used any of our builds. Put on one zero, their energies agreed within 0.13 meV per atom in nine of ten, but about one magnetic run in fifty ended in another state."}, "notes": ["A learned potential took the relaxation's first steps, and DFT finished it. No distortion of lower symmetry was looked for, except any that an order of spins or orbitals brings, so the crystal may be unstable against one.", "The hull is built from a list of measured and predicted phases of these elements, in the same method. Most of those were relaxed by a learned potential and then loosely by DFT, which in a few left the potential's cell as it was.", "In our tests the cohesive energies of 22 transition metals missed by 0.4 eV per atom on average, and a compound carries its elements' errors in proportion.", "The states at the Fermi level are averaged over about 0.1 eV.", "The formation energy is relative to fcc Sr (ferromagnetic in r²SCAN, unlike the real metal; the moments lower that metal by about 8 meV per Sr atom), fcc Pd (ferromagnetic in r²SCAN, unlike the real metal; the moments lower that metal by about 10 meV per Pd atom) and diamond Si."], "values": {"formation_energy_eV_per_atom": -0.696, "energy_above_hull_meV_per_atom": 51, "cohesive_energy_eV_per_atom": 3.99, "band_gap_eV": 0.0, "states_at_fermi_level_per_eV_per_atom": 0.54, "unenhanced_sommerfeld_coefficient_mJ_per_K2_per_mol_of_atoms": 1.28, "density_g_per_cm3": 5.88, "volume_Å3_per_atom": 23.5, "magnetic_order": "none", "dimensions_of_bonding": 3, "is_polar": false, "nearest_neighbours_Å": {"Pd–Si": 2.51, "Sr–Pd": 3.14}, "neighbours": {"Sr": "6 Pd at 3.14 to 3.28 Å, 4 Si at 3.37 to 3.70 Å and 5 Sr (3 at 3.72, 1 at 3.74 and 1 at 3.82 Å)", "Pd": "2 Si at 2.51 and 2.52 Å (112° apart), 2 Pd at 2.79 and 3.04 Å and 6 Sr at 3.14 to 3.28 Å", "Si": "4 Pd (2 at 2.51 and 2 at 2.52 Å) and 8 Sr at 3.37 to 3.70 Å"}, "lowest_mixture_of_other_formulas": [{"formula": "SrPdSi", "space_group": "P2_13", "share_of_atoms": 0.6, "formation_energy_eV_per_atom": -0.807, "structure_is_from": "the Materials Project"}, {"formula": "SrPd", "space_group": "Cmcm", "share_of_atoms": 0.4, "formation_energy_eV_per_atom": -0.606, "structure_is_from": "the Materials Project"}], "energy_above_that_mixture_meV_per_atom": 31}, "structure": {"cell": {"a": 10.024, "b": 5.951, "c": 8.041, "beta": 101.57}, "sites": [["Sr", "8f", 0.1535, 0.1224, 0.1525], ["Pd", "8f", 0.1183, 0.3742, 0.5045], ["Si", "4e", 0, 0.5947, 0.25]], "relaxed_in": "r²SCAN", "before_relaxation": {"source": "a calculated one from the Alexandria database", "space_group": "C2/c", "cell": {"a": 10.086, "b": 6.006, "c": 8.062, "beta": 101.38}, "sites": [["Sr", "8f", 0.1535, 0.1223, 0.1529], ["Pd", "8f", 0.1189, 0.373, 0.5051], ["Si", "4e", 0, 0.5967, 0.25]]}}, "notes_on_the_results": {"notes": ["The crystal lies 51 meV per atom above another structure of this formula, one built by analogy with a form of Sr₂Pd₂Al, in space group Fdd2. That structure has a formation energy of −0.747 eV per atom and 23.5 Å³ per atom, and is listed with 10 atoms in its primitive cell. On its own mesh of k-points, that structure's gap is zero in r²SCAN.", "The relaxed crystal is itself among the listed phases, one from Alexandria.", "No lower state came from starting with parallel spins."]}, "run_times": {"relaxation_and_ground_state": ["The learned potential PET-MAD, first guess at the structure, which DFT may not use (10 atoms): 14 s on 4 vCPUs (Intel Xeon).", "r²SCAN single point, 5 runs (10 atoms): from 6 s (144 k-points, light settings) to 34 s (144 k-points, spin-polarised, light settings) on 4 vCPUs, summing to 1.9 min.", "r²SCAN relaxation (10 atoms, 192 k-points, 5 steps): 28 s on 4 vCPUs (Intel Xeon Platinum 8488C).", "r²SCAN single point with band energies (10 atoms, 196 k-points, bands at 268 k-points): 50 s on 4 vCPUs (Intel Xeon Platinum 8375C).", "Together these used 14 vCPU-minutes."]}}